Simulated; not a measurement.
{"formula": "Fr2AgCoF6", "space_group": "Immm", "property": "magnetic ordering temperature, exchange couplings and magnons", "method": {"name": "r²SCAN+U (U = 2.3 eV on Co) fit to collinear orders' energies, with a classical Monte Carlo", "program": "The DFT code and UppASD 6.0.2", "known_error": "On oxides and fluorides with a U it was mostly too low, and came within a quarter of the measured ordering temperature for 7 of 9 in our first test but only 1 of 11 in a second, where it gave 0.1 to 2 times the measured one, and it was far too high for a ferromagnetic iodide."}, "notes": ["The couplings are from the energies of collinear orders, with the relaxed crystal held. 16 runs were made, in cells of up to 40 atoms. The k-meshes have 16 to 36 points.", "The magnons are from linear spin-wave theory without anisotropy.", "The Curie–Weiss temperature is much rougher than an ordering temperature, and can have the wrong sign where couplings compete.", "A coupling's neighbours are the number of such pairs that an atom of its first site has, on average.", "With the same couplings, quantum spins S would have mean-field and Curie–Weiss temperatures (S + 1)/S times as large as these classical ones.", "With a U the couplings and magnons may still be too strong. Classical spins order too low, which can hide that in the temperature.", "The values leave out spin–orbit coupling.", "The remaining notes are on the crystal's structure and ground state.", "Nearly all the compounds of Fr from which the hull is built are copies of like elements' compounds, so a missing competing phase is likelier than usual.", "In our tests on five chlorides and bromides, the gap in r²SCAN with a U was up to 1.5 eV too narrow. We have tested no fluoride, whose gap may be several eV too narrow.", "r²SCAN+U can choose the wrong magnetic order, or give one to a crystal that really has none.", "With a U, an order of the d orbitals can distort a crystal far more than it really does."], "values": {"neel_temperature_K": 21, "mean_field_temperature_K": 29, "curie_weiss_temperature_K": -46, "model_keeps_the_order": true, "magnon_bandwidth_meV": 4.8, "fastest_magnon_speed_km_per_s": 3.2, "slowest_magnon_speed_km_per_s": 1.7, "mean_spins_with_what_they_induce_μB": {"Co": 4.0}, "chief_couplings": [{"pair": "Co–Co", "distance_Å": 6.27, "neighbours": 8, "spins": "opposed", "J_meV": -1.21}, {"pair": "Co–Co", "distance_Å": 6.34, "neighbours": 2, "spins": "parallel", "J_meV": -0.46}, {"pair": "Co–Co", "distance_Å": 6.37, "neighbours": 2, "spins": "parallel", "J_meV": -0.54}, {"pair": "Co–Co", "distance_Å": 8.99, "neighbours": 4, "spins": "parallel", "J_meV": -0.04}]}, "structure": {"cell": {"a": 6.341, "b": 6.371, "c": 8.741}, "sites": [["Fr", "4i", 0, 0, 0.2516], ["Ag", "2b", 0, 0.5, 0.5], ["Co", "2d", 0.5, 0, 0.5], ["F", "4j", 0.5, 0, 0.2731], ["F", "8n", 0.2113, 0.2832, 0]], "relaxed_in": "r²SCAN+U (U = 2.3 eV on Co)", "starting_structure": "a guess, made by putting other elements into another crystal's structure, with its cell estimated from like compounds, by learned potentials and a fit to DFT's volumes"}, "ground_state": {"method": "r²SCAN+U", "program": "dft", "energy_above_hull_meV_per_atom": 0, "magnetic_order": "antiferromagnetic"}, "notes_on_the_results": {"notes": ["They are fitted to E = −Σ J e·e over pairs of unit vectors, so a positive J favours parallel spins. There are 5 couplings, out to 9.0 Å, which take in those of longer bonds. Of the couplings, 1 is too small to tell from none, and taken as none. The fit misses the energies by 0.01 meV per spin, where those energies span 9.7 meV per spin.", "All of one atom's couplings add up to: Co +7.56 meV. In such a sum each counts as positive where it favours this order. In the model, parallel spins lie 9.7 meV per spin above this order, with the structure held.", "In the model this order is stable against every small turn, so no spiral, canting or other order lies lower.", "The remaining notes are on the crystal's structure and ground state.", "The crystal's structure is within 0.1 Å of space group I4/mmm.", "The crystal's relaxation began in space group Fm-3m with 10 atoms in the primitive cell, and didn't keep that symmetry."]}, "run_times": {"this_property": ["r²SCAN+U single point, 2 runs (20 atoms, 36 k-points, spin-polarised): 38 to 57 s each on 4 vCPUs (Intel Xeon).", "r²SCAN+U single point, 14 runs (40 atoms, spin-polarised): from 49 s (18 k-points) to 3.3 min (3×3×3 k-mesh) on 16 vCPUs, summing to 20 min.", "UppASD, classical Heisenberg Monte Carlo temperature scan with the model's ground state and spin waves (2 spins and 16 couplings per cell, supercells of some thousands of spins): 19 s on 16 vCPUs (AMD EPYC).", "Together these used 5.5 vCPU-hours."]}}